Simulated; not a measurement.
{"subject": "InAs with B on 6.25% of the In sites (1.1×10²¹ cm⁻³)", "series": ["Dopants on 6.25% of the In sites of InAs (1.1×10²¹ cm⁻³)", "B on In in InAs"], "host": {"name": "InAs", "space_group": "F-43m", "conventional_vectors_ang": {"a": [6.082, 0.0, 0.0], "b": [0.0, 6.082, 0.0], "c": [0.0, 0.0, 6.082]}, "about": "Its lattice was relaxed beforehand in our DFT code, with r²SCAN+rVV10.", "conduction_edge_at": "Γ", "valence_edge_at": "Γ"}, "cell": {"about": "One neutral dopant in a periodic cell with the undoped lattice, so the dopants form an ordered array, all of them substitutional, with no pairs, clusters or compensating defects. It doesn't show whether so much can be dissolved, or how much of it would be active in a real sample. In particular, one neutral dopant can't form a negative DX centre by taking another's electron.", "formula": "In15As16B", "nearest_dopants_apart_ang": 10.5, "vectors_ang": [[-6.082, 6.082, 6.082], [6.082, -6.082, 6.082], [6.082, 6.082, -6.082]]}, "structure": {"method": "r²SCAN in VASP 6.6.1 (our patched build), on a k-mesh of 3×3×3, through Γ, with our own optimiser. PBEsol first relaxed 6 starts with no symmetry in a cell of 64 atoms: the dopant on its site, with its neighbours moved out or in, with a bond broken in either of two ways, and shaken. r²SCAN then relaxed the lowest few there, each with the symmetry that it nearly had, and the best once more with no symmetry and a bond stretched. The lowest, and up to three others that might be lower at this concentration, were then relaxed in this cell. A form with less symmetry is taken only if it's lower by about 0.03 eV. In r²SCAN, a dopant whose valence differs from the replaced atom's began with a moment, and unless one is given lost it, or was lower without it. A hybrid's own relaxation, which wasn't run, might trap a carrier that this leaves free.", "site": "In site, beside 4 As", "point_group": "-43m", "keeps_the_site's_symmetry": true, "dopant's_move_ang": 0.0, "bonds_ang": ["As 2.192", "As 2.192", "As 2.192", "As 2.192"], "the_replaced_atom's_bonds_ang": ["As 2.634", "As 2.634", "As 2.634", "As 2.634"], "atoms_near_the_dopant_ang": ["B 0.000 0.000 0.000", "As 1.265 -1.265 -1.265", "As -1.265 1.265 -1.265", "As -1.265 -1.265 1.265", "As 1.265 1.265 1.265", "In 0.028 -2.950 2.950", "In 0.028 2.950 -2.950", "In -2.950 0.028 2.950", "In -2.950 2.950 0.028", "In -0.028 -2.950 -2.950", "In 2.950 0.028 -2.950", "In 2.950 -2.950 0.028", "In -2.950 -0.028 -2.950", "In -2.950 -2.950 -0.028", "In 2.950 2.950 -0.028", "In 2.950 -0.028 2.950", "In -0.028 2.950 2.950"]}, "lattice_strain": {"method": "r²SCAN in VASP 6.6.1 (our patched build): the doped cell's stress, less the undoped cell's and corrected for the plane waves' cutoff and the forces left on its atoms, over the host's stiffness. This is the strain that would free the cell, to first order, averaged over the dopant's orientations. It includes the free carriers' own effect. The bands below are at the undoped lattice, and the gap's further change is the undoped host's under this strain, in r²SCAN.", "known_error": "Against measured lattices, for 17 dopants in Si, Ge, diamond, GaAs, GaSb and two oxides, the median error in the strain over the dopants' density was 0.25 Å³, or 9%, with every sign right, which passed our check. In those oxides, Nb's in SrTiO₃ was 1% too large, and Sn's in In₂O₃ 37% too small. It has no layered host.", "mean_linear_strain_percent": -1.315, "linear_strain_over_the_dopants'_density_ang3": -11.83, "gap's_further_change_eV": 0.217}, "bands": {"method": "Each method is a self-consistent run in VASP 6.6.1 (our patched build) on the structure above, with a Gaussian smearing of 0.08 eV and no spin–orbit coupling. Our own script unfolds its orbitals by projecting them on the host's Bloch states. A doped cell's band edge is where most of the weight of the host's edge state has gone, so the dopant's own states may lie in the gap beyond it. Where the dopant splits degenerate states, an edge or valley is the mean of those that fold onto one k-point of the cell. Changes are from the same cell with no dopant, and an edge's own shift is against the mean potential at the cores of the host's atoms beyond the dopant's neighbours. A share on an atom is that of the weight within all the atoms' spheres. Carriers count as free where over half of their orbital (or 35%, if that gives a whole number of them) lies on the host's few states nearest the edge, or nearly all on its nearest dozen, and the edge itself holds some. Two filled orbitals that share one such state evenly count as one. The plane waves reach 330 eV, with the PAW files As_GW, B_GW and In_d_GW. The array folds host states near the conduction edge onto each other, and the dopant's self-consistent potential mixes them. The scattering potential is the root-mean-square matrix element between those that first become nearly level, about 1.19 eV from the edge and 1.03 Å⁻¹ apart, times the cell's volume. Where a second band is nearly level at the same wavevector, the mean includes the element with it too, which may be zero by symmetry. In the Born approximation the rate of scattering between them goes as its square. It isn't a mobility, and says nothing of scattering between other states. It's left out where the dopant mixes them strongly with further levels.", "known_error": "For 11 isovalent dopants in tetrahedral hosts and In₂O₃, HSE06's change of gap, with the lattice free, always had the measured sign, and a median error of 0.02 eV, or 18% (15 to 34% in the meta-GGAs). It missed our check on the differences between one host's dopants. In our tests on F in ZnO and Al in Si, a cutoff of 620 eV with finer grids moved the meta-GGAs' change of gap, Fermi level and mass by at most 1%. For Al in 54 atoms of Si, a finer k-mesh moved HSE06's by 3%, 1% and under 1%. The array's shape matters. For 147 dopants in two shapes of cell, scaled to one concentration, r²SCAN's change of gap differed by a median of 0.012 eV (28% of it), and for one in ten by over 0.04 eV, or more than its own size. ", "HSE06, a screened hybrid": {"k_mesh": "2×2×2, shifted off Γ", "spin": "It was run without spin.", "outcome": "It gives no free carriers.", "undoped_gap_eV": 0.377, "gap_change_eV": -0.195, "conduction_edge": {"shift_eV": -0.198, "weight_kept_percent": 95, "on_the_dopant_percent": 3.5}, "valence_edge": {"shift_eV": -0.003, "weight_kept_percent": 91, "on_the_dopant_percent": 0.8}, "gap_between_the_cell's_filled_and_empty_bands_at_the_k_points_run_eV": 0.182, "conduction_band_at_the_level_that_one_electron_for_each_dopant_would_reach": {"slope_over_the_undoped_band's": 0.93, "at_each_pair_of_k_points": [0.96, 0.92, 0.93, 0.93], "with_only_the_seven_nearest_put_down_to_the_array": 0.91, "with_the_array's_own_slowing": 0.86, "weight_kept_percent": 82, "on_the_dopant_percent": 4.5, "mostly_in_its_shell": "p", "on_the_replaced_atom_when_undoped_percent": 3.3}, "scattering_potential_for_electrons_eV_ang3": 53.0}, "r²SCAN, a meta-GGA": {"k_mesh": "6×6×6, shifted off Γ", "spin": "It was run without spin.", "outcome": "It adds no carriers of its own, but the cell has no gap, and so is a semimetal.", "gap_change_eV": -0.19, "conduction_edge": {"shift_eV": -0.2, "weight_kept_percent": 94, "on_the_dopant_percent": 3.6}, "valence_edge": {"shift_eV": -0.011, "weight_kept_percent": 91, "on_the_dopant_percent": 0.6}, "gap_between_the_cell's_filled_and_empty_bands_at_the_k_points_run_eV": 0.0, "conduction_band_at_the_level_that_one_electron_for_each_dopant_would_reach": {"slope_over_the_undoped_band's": 0.92, "at_each_pair_of_k_points": [0.96, 0.91, 0.92, 0.92], "with_only_the_seven_nearest_put_down_to_the_array": 0.89, "with_the_array's_own_slowing": 0.84, "weight_kept_percent": 80, "on_the_dopant_percent": 4.6, "mostly_in_its_shell": "s", "on_the_replaced_atom_when_undoped_percent": 3.4}, "scattering_potential_for_electrons_eV_ang3": 53.0, "notes": ["The conduction edge has fallen below the valence edge, so the gap is inverted."]}, "TASK, a meta-GGA made for band gaps": {"k_mesh": "6×6×6, shifted off Γ", "spin": "It was run without spin.", "outcome": "It gives no free carriers.", "gap_change_eV": -0.251, "conduction_edge": {"shift_eV": -0.253, "weight_kept_percent": 93, "on_the_dopant_percent": 4.5}, "valence_edge": {"shift_eV": -0.002, "weight_kept_percent": 92, "on_the_dopant_percent": 0.6}, "conduction_band_at_the_level_that_one_electron_for_each_dopant_would_reach": {"slope_over_the_undoped_band's": 0.95, "at_each_pair_of_k_points": [0.97, 0.94, 0.95, 0.95], "with_only_the_seven_nearest_put_down_to_the_array": 0.93, "with_the_array's_own_slowing": 0.88, "weight_kept_percent": 83, "on_the_dopant_percent": 4.8, "mostly_in_its_shell": "s", "on_the_replaced_atom_when_undoped_percent": 3.2}, "scattering_potential_for_electrons_eV_ang3": 44.0}, "LAK, a meta-GGA made for gaps and bonding": {"k_mesh": "6×6×6, shifted off Γ", "spin": "It was run without spin.", "outcome": "It gives no free carriers.", "gap_change_eV": -0.232, "conduction_edge": {"shift_eV": -0.23, "weight_kept_percent": 93, "on_the_dopant_percent": 3.8}, "valence_edge": {"shift_eV": 0.002, "weight_kept_percent": 91, "on_the_dopant_percent": 0.7}, "conduction_band_at_the_level_that_one_electron_for_each_dopant_would_reach": {"slope_over_the_undoped_band's": 0.92, "at_each_pair_of_k_points": [0.95, 0.91, 0.92, 0.92], "with_only_the_seven_nearest_put_down_to_the_array": 0.89, "with_the_array's_own_slowing": 0.82, "weight_kept_percent": 77, "on_the_dopant_percent": 5.3, "mostly_in_its_shell": "s", "on_the_replaced_atom_when_undoped_percent": 3.3}, "scattering_potential_for_electrons_eV_ang3": 60.0}}, "run_times": ["PBEsol relaxation of a doped cell in VASP, 6 runs (64 atoms): 360 to 695 s each on 8 vCPUs (AMD EPYC, Intel Xeon).", "r²SCAN relaxation of a doped cell in VASP (64 atoms): 609 s on 16 vCPUs (Intel Xeon).", "r²SCAN relaxation of a doped cell in VASP (64 atoms): 2,342 s on 32 vCPUs (AMD EPYC).", "r²SCAN relaxation of a doped cell in VASP (32 atoms): 480 s on 8 vCPUs (AMD EPYC).", "r²SCAN stress of the doped cell in VASP (32 atoms): 580 s on 16 vCPUs (Intel Xeon).", "r²SCAN stress of the undoped cell in VASP (32 atoms): 982 s on 16 vCPUs (AMD EPYC).", "r²SCAN bands of the doped cell in VASP (32 atoms): 710 s on 16 vCPUs (AMD EPYC).", "r²SCAN bands of the undoped cell in VASP (32 atoms): 866 s on 16 vCPUs (AMD EPYC).", "TASK bands of the doped cell in VASP (32 atoms): 438 s on 16 vCPUs (Intel Xeon).", "TASK bands of the undoped cell in VASP (32 atoms): 828 s on 16 vCPUs (AMD EPYC).", "LAK bands of the doped cell in VASP (32 atoms): 569 s on 16 vCPUs (Intel Xeon).", "LAK bands of the undoped cell in VASP (32 atoms): 733 s on 16 vCPUs (AMD EPYC).", "HSE06 bands of the doped cell in VASP (32 atoms): 1,758 s on 32 vCPUs (AMD EPYC).", "HSE06 bands of the undoped cell in VASP (32 atoms): 1,824 s on 32 vCPUs (AMD EPYC)."]}